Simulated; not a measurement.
{"formula": "SrTcF6", "space_group": "R-3", "property": "relaxed structure and formation energy", "method": {"name": "r²SCAN", "program": "dft", "known_error": "On oxides and halides in our tests, it missed measured formation enthalpies by 0.07 eV per atom and volumes by 1% on average. Its competing phases and elements may have used any of our builds. Put on one zero, their energies agreed within 0.13 meV per atom in nine of ten, but about one magnetic run in fifty ended in another state."}, "notes": ["A learned potential took the relaxation's first steps, and DFT finished it. No distortion of lower symmetry was looked for, except any that an order of spins or orbitals brings, so the crystal may be unstable against one.", "The hull is built from a list of measured and predicted phases of these elements, in the same method. Most of those were relaxed by a learned potential and then loosely by DFT, which in a few left the potential's cell as it was.", "In our tests the cohesive energies of 22 transition metals missed by 0.4 eV per atom on average, and a compound carries its elements' errors in proportion.", "The density takes Tc's mass number as 98.", "The formation energy is relative to fcc Sr (ferromagnetic in r²SCAN, unlike the real metal; the moments lower that metal by about 8 meV per Sr atom), hcp Tc and F₂ molecules.", "Technetium has no stable isotope, so this crystal is radioactive.", "r²SCAN can choose the wrong magnetic order, or give one to a crystal that really has none."], "caution": "Some of these results are doubtful; see the notes after them.", "values": {"formation_energy_eV_per_atom": -3.174, "energy_above_hull_meV_per_atom": 0, "cohesive_energy_eV_per_atom": 4.84, "band_gap_eV": 2.73, "gap_is_direct": false, "least_direct_gap_eV": 4.22, "density_g_per_cm3": 4.81, "volume_Å3_per_atom": 12.93, "magnetic_order": "ferromagnetic", "kind_of_order_is_decided_in_this_method": false, "net_moment_μB_per_formula_unit": 3.0, "dimensions_of_bonding": 3, "is_polar": false, "nearest_neighbours_Å": {"Tc–F": 1.94, "Sr–F": 2.67}, "neighbours": {"Sr": "12 F (6 at 2.67 and 6 at 2.76 Å) [SrF₁₂ cuboctahedron]", "Tc": "6 F at 1.94 Å [TcF₆ octahedron, angles 85 to 95°]", "F": "1 Tc at 1.94 Å and 2 Sr at 2.67 and 2.76 Å"}, "shortest_distances_of_other_pairs_Å": {"Sr–Tc": 3.52}, "lowest_mixture_of_other_formulas": [{"formula": "TcF4", "space_group": "Fdd2", "share_of_atoms": 0.625, "formation_energy_eV_per_atom": -2.376, "structure_is_from": "our own calculations"}, {"formula": "SrF2", "space_group": "Fm-3m", "share_of_atoms": 0.375, "formation_energy_eV_per_atom": -4.24, "structure_is_from": "the Materials Project"}], "energy_above_that_mixture_meV_per_atom": -99}, "structure": {"cell": {"a": 7.131, "c": 7.048}, "sites": [["Sr", "3a", 0, 0, 0], ["Tc", "3b", 0, 0, 0.5], ["F", "18f", 0.0689, 0.2375, 0.6729]], "relaxed_in": "r²SCAN", "before_relaxation": {"source": "a guess, made by putting other elements into another crystal's structure, and relaxing or resizing it with learned potentials", "space_group": "R-3", "cell": {"a": 7.107, "c": 6.947}, "sites": [["Sr", "3a", 0, 0, 0], ["Tc", "3b", 0, 0, 0.5], ["F", "18f", 0.0702, 0.2392, 0.673]]}}, "notes_on_the_results": {"notes": ["Another state ties with parallel spins, which are shown by convention.", "The lowest orders that were compared lie within 1 meV per magnetic atom of each other, so in this method the crystal would order only below about 10 K, if at all, unless other pairs of spins couple more strongly.", "Through its 12 F, Sr shares faces with 2 Tc, edges with 6 Sr, and corners with 6 Tc. Through its 6 F, Tc shares faces with 2 Sr, and corners with 6 Sr.", "Another structure of this formula, one from Alexandria in space group R-3m, lies 7 meV per atom above the crystal.", "The relaxed crystal is itself among the listed phases, one built by analogy with a form of BaIrF₆.", "The magnetic order is undecided, since the lowest states are too close to rank with confidence.", "The gap depends on the order: in r²SCAN and on the same k-points, another state, with opposed spins and no net moment, has a gap that is 0.18 eV wider.", "The band gap runs from the top of the valence bands at the zone-boundary point k = (0.5, 0.5, 0) in the majority spin to the bottom of the conduction bands at the zone-boundary point k = (0.5, 0.5, 0) in the other. The least direct gap within one spin lies at the zone-boundary point k = (0.5, 0.5, 0). Here k is in the reciprocal axes of the conventional cell.", "Without a U, the gap in r²SCAN of a compound with moments on an open d shell can be several times too narrow."]}, "run_times": {"relaxation_and_ground_state": ["The learned potential PET-MAD, first guess at the structure, which DFT may not use (8 atoms): 16 s on 4 vCPUs (AMD EPYC).", "r²SCAN single point, 9 runs: from 4 s (8 atoms, 81 k-points, light settings) to 16 s (8 atoms, 432 k-points, spin-polarised) on 4 vCPUs (Intel Xeon), summing to 62 s.", "r²SCAN single point, 3 runs (spin-polarised): from 6 s (32 atoms, 25 k-points, light settings) to 13 s (16 atoms, 64 k-points, light settings) on 16 vCPUs (Intel Xeon), summing to 30 s.", "r²SCAN relaxation (8 atoms, 100 k-points, spin-polarised, 7 steps): 28 s on 4 vCPUs (Intel Xeon).", "r²SCAN single point with band energies (8 atoms, 432 k-points, bands at 109 k-points, spin-polarised): 9 s on 16 vCPUs (Intel Xeon).", "r²SCAN single point with band energies (8 atoms, 432 k-points, bands at 22 k-points, spin-polarised): 32 s on 4 vCPUs (Intel Xeon).", "Together these used 20 vCPU-minutes."]}}